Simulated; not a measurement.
{"film": "TiN", "face": "TiN(100)", "precursor": "TiCl4", "co_reactants": ["NH3"], "about": "A calculated cycle of thermal atomic layer deposition (ALD), in growth on one face of the film itself, so it says nothing of nucleation on another material. Its values are calculated, and use a measurement only where they say so. The precursor and the process may never have been tried, and volatility wasn't calculated. * marks an adsorbed species, (g) a gas and (s) a solid. Formulas show which atoms are joined, and no multiple bonds.", "caveat": "In rev-vdW-DF2's tests of this slab with Cl, CO and an adatom, a finer k-mesh than the energies' moved an energy of adsorption by up to 0.03 eV (1.4%), a wider cell (where the site was the same) by 0.010 eV (0.5%), and more held layers by 0.12 eV (6.2%), where the percentages are of those energies' mean size. Its low work function can bring the program's warning of density in the vacuum, but 7.5 Å more vacuum moved the energies of NH₃, NH₂ and Br by under 0.001 eV (0.1% of their binding). Vibrations are taken on a rigid slab, so by the reduced mass the stretch of a bond to one of its N, other than H's, can be a quarter or more too low.", "series": ["Thermal ALD on TiN(100) with NH3, in which the metal's precursor changes", "Thermal ALD on TiN(100) from TiCl4, in which the co-reactant changes", "Thermal ALD from TiCl4 and NH3, in which the film or its face changes"], "conditions": "TiCl4 at 10 Pa for 2 s, then NH3 at 100 Pa for 10 s, each followed by 5 s in vacuum.", "method": {"slab": "The slab was cut from the crystal at rev-vdW-DF2's lattice (a = 4.230 Å), and is 6.4 Å thick, with its lowest 50% of atoms held and N and Ti outermost. In rev-vdW-DF2 it had the lowest surface energy of 6 endings with the film's own formula, of 6 low-index faces that aren't polar, each in its smallest cell.", "dft": "Plane-wave PAW DFT in our DFT code. Each adsorbed fragment and each step was calculated alone on a slab about 11 to 14 Å wide. Learned potentials proposed poses and paths, and rev-vdW-DF2 gave the structures and the adsorbates' harmonic vibrations. r²SCAN+rVV10, optB88-vdW and RPBE are single points on those. optB88-vdW is close kin to rev-vdW-DF2, so their agreement shows little. RPBE has no dispersion, and can leave a molecule unbound on those structures, which acts as a false barrier to its landing, so its kinetics means little for bulky precursors.", "network": "The steps were listed by rule: the loss of each ligand, the scissions of small fragments, chosen transfers of H and of ligands, and the ways to volatile products. A step outside that list may be faster. A metal complex or silane that any of our cycles doses is taken only in the pose in which it lands, even where a step makes it on the face. Some have a form that is lower by 0.2 to about 2 eV, so such a step can be far too slow. On a nitride the metal can also take one NH3, or a fragment of it, which may have fewer H as ligands leave. It keeps that while its other ligands leave in one assumed order. The metal and its N then join a nitride as at a kink, bare or with one adsorbed O, or in the further run with one halogen, and nitrides can grow in every run. No N bridges two adsorbed metal atoms, and the slab's own N can be bonded to, but leaves only by way of the solid. An amine or a hydrazine gives the metal N only by breaking on the face. For crowding, species with only N, H and the metal count as a co-reactant's, whichever reactant brought their N.", "rates": "Harmonic transition-state theory, on the adsorbates' own modes less a saddle's lowest, with those under 50 cm⁻¹ raised to that, and ideal gases with their full entropy. There's no tunnelling, and equivalent paths count once. Diffusion and a molecule's landing in its adsorbed state are assumed to have no barrier. An atom joins or leaves a solid, with no barrier, as a bare adatom. On a flat face a lone one usually lies well above the solid, so the last ligand may leave more easily at a real step or island. A metal atom can also do so with one of the face's O, as at a kink, and in a further run with one halogen. Either can give etching, which may or may not be real. Where DFT's layers of a compound film's own elements, or of Al or Zn, gather into islands, atoms also pass straight between those and the solids, which can speed etching as well as growth, though a step's values are a lone adatom's. Other atoms first have to leave theirs.", "simulation": "Our own mean-field rate equations, with 15 sites a nm² and nothing fitted to measurements, ran from the clean face for up to 100 cycles. Residues can go on building up for thousands, so even a growth that isn't marked as still changing may later fall, or stop. By-products never return, one with a metal, Si or B but no C or H leaves no faster than its vapour pressure in that functional allows (where it isn't also a reactant, and the calculated solids and 100 Pa of O2 can make it up; RPBE's is often many powers of ten above the others', and can give false etching), and the face keeps its structure. In a cycle, residues stay on top and block the face, and a solid that their chemical potentials favour is only noted. The precursor was also run by itself, on the steps that all its cycles on this face share, and once more with its metal's carbides, nitrides, oxides and phosphides free to grow and one atomic layer of the film within reach. Any carbon of its own can also become graphite, with no barrier, in a third such run, and in no other. In those three its own O, and its N except on a nitride, are crowded as its other fragments are. No other solid has a surface of its own, so the model can miss the growth of an oxide that ends a real window. The cycles ended sooner only where they repeated exactly, or were very slow to integrate. Any others are marked as still changing if their deposit varied by over 5% plus 0.005 atoms a nm² in the last 30, unless they swing. A swing's mean can depend on the time steps. The metal and each calculated compound of the film's two elements can grow, with no barrier to nucleation or to mixing, though a bare metal atom reaches a compound only through its pure solid, and one atomic layer of the earlier film can react in each cycle, or in the whole of a reactant's run by itself. Many windows rest on that depth. Bare foreign adatoms that are under 1e-20 a site name no solid, unless the face also holds islands of them, or bare carbon chains.", "crowding": "A fragment's binding weakens as in DFT's layers of it, or of one with the same two or more atoms other than H, and steeply beyond the densest, which a small cell can make too sharp for a large ligand. Any other, and NH3, is raised by the layer's spreading pressure times its van der Waals footprint, and if it's volatile by at most its binding. Any attraction in DFT's layers is left out, unless single atoms gather into islands. A gas with a calculated vapour pressure counts as volatile above 1e-4 Pa, a sharp switch that can itself start or stop the growth. Only this cycle's own layers lend their curves, so another cycle on this face may crowd the same fragment differently. A molecule that may lie on top of the layer takes almost no room, so one that evaporates slowly can pile up past a layer. A metal complex's saddle is raised as its reactants are, and any other by the mean of its two sides. There are no hydrogen bonds between unlike species, so NH3 and H2O are hindered too much. In 5678 of our rev-vdW-DF2 calculations of a fragment or a saddle in a layer of another, made after this rule was chosen, the mean rise was 0.52 eV, and 0.80 eV by this rule, whose mean error was 0.50 eV (77% of the rises' mean size). 40% of those layers were of O, CO, Cl or F, and 75% on pure metals. A full layer can jam, since a step's products need their whole size in it, which can give a false lack of growth. Growth can be very sensitive to those sizes: making one residue 7% smaller cut one cycle's a hundredfold, and giving fragments that differ only in H their own sizes, in place of one, moved some onsets by over 200 K, in several functionals alike. The model also assumes that H crowds only H, that bare metal atoms crowd only each other, that a co-reactant's own O, N, halogen, Si, B, Al or Zn species crowd only each other (but for O beside a halide or oxide precursor), and that all the rest crowd each other. In DFT's layers those groups do crowd each other. The assumption stands in for a real layer's defects and for reactions on top of it, so the groups' amounts can add up to more than a real face holds. One further run has a single group."}, "checks_against_measurements": ["This model missed our pass mark against published processes (70% of each outcome right, and temperatures within 50 K, better than guessing their median and 75% in order). So did an earlier version, whose cases guided its changes. It ran at its own doses, on flat faces, and is fitted to no case, but wasn't built blind to any. Growth counted, self-limited or not, at any temperature that the paper tried, unless one foreign solid stayed favoured. The figures are rev-vdW-DF2's. Its new cases are too few for a pass. Of 6 processes that grew the metal, it grew it in 3, but all of those are just old cases with one more dose. In 6 that grew an oxide or a nitride, it grew no metal, but nothing else either. For 7 precursors, its temperatures of decomposition were a mean 219 K from the published ones (42% of the absolute temperature; +162 K with its sign), or 120 K (23%; +40 K) if their carbon can become graphite, against 85 K for guessing their median. Many of the published ones are only upper bounds, and one is disputed. On the old cases, which are no test of the changes, it grew the metal in 19 of the 24 that did (RPBE in 4, and rev-vdW-DF2 in 2 if every adsorbate crowds every other), and wrongly in 3 of the 11 that didn't. It was off by 78 K (16%; +58 K) in 18 lowest reported temperatures of growth, against 47 K for guessing, and by 267 K (50%; +255 K) in 8 of decomposition, or 126 K (24%; +37 K) with graphite, against 86 K. Temperatures outside 50 to 650 °C count as those ends, and without graphite 9 of the 15 precursors didn't decompose below 650 °C. Most of the processes that grew the metal burn the ligands of Ru, Rh or Ir, and none confirms the model's growth from a chloride, or of a silicide or an aluminide.", "The model also missed our pass mark on published processes for Co, Cu, Ni, Pt, W and four nitrides, with no silicide or aluminide among them. They were listed beforehand, but the model was then changed after runs on closely related cycles, and a few weren't calculated. In rev-vdW-DF2 it grew the metal in 13 of 15 that did (7 if every adsorbate crowds every other, and 4 in RPBE), though two of those were only a Cu precursor's own decomposition. The count stayed at 13 until more of nitrogen's steps were added, which made it 14, but that came after these results had been seen, so the gain is no test. It grew the metal in just 2 of 12 more that had been set aside as poorer tests. It grew a conducting nitride in 2 of 10 that did, and only from 450 °C. Of 28 that gave an oxide, another nitride or nothing, it wrongly grew the conductor in 11 (4 with that crowding), and nothing in 14. With O₂ or O₃ as the only co-reactant, all 12 processes of Co, Cu, Ni and W really gave oxides, but it gave the metal in 7. It was off by a mean 122 K (23% of the absolute temperature; +89 K with its sign) in 11 lowest reported temperatures of growth, most of all on the nitrides, against 79 K for guessing their median. In 11 temperatures of decomposition, many only bounds and none on Cu or Ni, it was off by 264 K (51%; +264 K), or 135 K (26%; +84 K) with graphite, against 66 K. Those figures count as 650 °C the 2 that didn't grow below that, and the 7 that didn't decompose (1 with graphite).", "Against the tabulated enthalpies of 26 whole reactions of 12 precursors (halides, carbonyls and RuO₄), for each molecule of precursor, the mean absolute error was 1.57 eV (47% of the mean size) in rev-vdW-DF2, 1.59 (47%) in r²SCAN+rVV10, 1.94 (57%) in optB88-vdW and 1.76 (52%) in RPBE. Every one was too far uphill in every method, so the methods' spread doesn't show this error. VASP repeated three of them in all but RPBE, and was a further 0.05 to 0.36 eV uphill (2% to 13% of the error). In rev-vdW-DF2, 93 differences between them of over 0.3 eV (5.1 on average) were 15% off, and 95% had the right sign. So rev-vdW-DF2 missed our pass mark (0.5 eV and 15%). For 3 that burn two precursors' ligands, the mean absolute error was 5.53 eV (8.9% of the mean size) in rev-vdW-DF2, 4.46 (7.1%) in r²SCAN+rVV10, 5.67 (9.1%) in optB88-vdW and 4.88 (7.8%) in RPBE. So rev-vdW-DF2 missed our pass mark (the same).", "Against 15 barriers of small molecules on Ru, Rh, Ir and NiAl, derived from measurements (three are those of functionals that match molecular beams, one of them RPBE), the mean absolute error was 0.41 eV (46% of the mean size) in rev-vdW-DF2, 0.50 (55%) in r²SCAN+rVV10, 0.35 (39%) in optB88-vdW and 0.16 (18%) in RPBE. On average rev-vdW-DF2 put the 7 from the gas 0.56 eV (77%) too low, the 5 splittings on the surface 0.29 eV (31%) too low and the 3 recombinations 0.28 eV (22%) too high. In rev-vdW-DF2, 29 differences between them of over 0.2 eV (0.87 on average) were 58% off, and 86% had the right sign. So rev-vdW-DF2 missed our pass mark (0.2 eV and 25%, with differences under 50% off and 85% right in sign). RPBE met it. Trends between faces are barely tested. No measured case had a halogen, a precursor or a large ligand, or was on Mo or a silicide.", "Against 9 binding energies of H, O and small molecules on Ru, Rh and Ir, derived from measurements, the mean absolute error was 0.33 eV (29% of the mean size) in rev-vdW-DF2, 0.49 (43%) in r²SCAN+rVV10, 0.33 (29%) in optB88-vdW and 0.29 (25%) in RPBE. In rev-vdW-DF2, all of them were too strong. RPBE's error is mostly that of NH₃ and two alkanes, which it binds too weakly or not at all. In rev-vdW-DF2, 7 differences between them of over 0.2 eV (0.61 on average) were 25% off, and 100% had the right sign. So rev-vdW-DF2 missed our pass mark (0.2 eV and 25%, with differences under 50% off and 85% right in sign). Trends between faces are barely tested. No measured case had a halogen, a precursor or a large ligand, or was on Mo or a compound."], "this_network": {"fragments": 55, "steps": {"with a saddle": 98, "with no saddle on their lowest proposed path": 3, "with an estimated top": 15, "dropped, since a fragment of theirs falls apart by itself": 2, "left out for want of a value": 2}, "layers": 7, "left_out": ["TiNCl3* + H* → TiNCl2* + HCl*", "Ti(NH2)Cl* + H* → Ti(NH2)* + HCl*"]}, "how_steps_are_given": "Each functional's list is the reaction energy and the barrier (electronic, in eV), and log10 of the rate constant per second at 200, 300 and 400 °C. All are for the bare face, and count from reactants that lie apart, so crowding changes them. A rate is the constant times each reactant's coverage, and a landing's is for one site at its dose's pressure. The bonds and the prefactor are rev-vdW-DF2's, and the prefactor goes with the electronic barrier at 300 °C. The lists of fastest steps rank only scissions, chosen transfers and desorption, and not additions or most other reverse steps, which may be faster.", "cycle": {"simulation": "rev-vdW-DF2's at 475 °C", "outcome": "self-limited growth", "its last cycle's balance for each Ti atom, to two figures, without traces but with side reactions, which an endless supply of gas can make huge": "5.7 TiCl4(g) + 3.7 NH3(g) → TiN(s) + 4.7 TiCl3(g) + 0.67 NHNH(g) + 0.55 H2(g) + 0.69 N2(g) + 8.7 HCl(g)", "route": "One closed route along that cycle's net flows, for one unit of TiN. Others run beside it, so its net reaction needn't be the balance.", "net": {"reaction": "TiCl4(g) + 3/2 NH3(g) → TiN(s) + 1/4 NHNH(g) + 4 HCl(g)", "electronic energy, and free energy at 200, 300 and 400 °C with each gas at 1 bar, in eV": {"rev-vdW-DF2": [2.63, 1.3, 1.1, 0.9], "r²SCAN+rVV10": [2.87, 1.53, 1.33, 1.13], "optB88-vdW": [2.77, 1.43, 1.23, 1.03], "RPBE": [3.25, 1.91, 1.71, 1.51]}, "agreement": "The functionals agree on the sign at 300 °C, where they differ by up to 0.61 eV, or 45% of its mean size."}, "doses": [{"dose": "TiCl4", "sum": "TiCl4(g) → TiCl4*", "steps": [{"step": "TiCl4(g) → TiCl4*", "rev-vdW-DF2": [-3.84, 0.0, 3.8, 3.7, 3.7], "r²SCAN+rVV10": [-4.39, 0.0, 3.8, 3.7, 3.7], "optB88-vdW": [-4.0, 0.0, 3.8, 3.7, 3.7], "RPBE": [-2.08, 0.0, 3.8, 3.7, 3.7]}]}, {"dose": "NH3", "sum": "TiCl4* + 3/2 NH3(g) → TiN(s) + 1/4 NHNH(g) + 4 HCl(g)", "steps": [{"step": "NH3(g) → NH3*", "times": "3/2", "rev-vdW-DF2": [-0.86, 0.0, 5.3, 5.2, 5.2], "r²SCAN+rVV10": [-0.93, 0.0, 5.3, 5.2, 5.2], "optB88-vdW": [-0.89, 0.0, 5.3, 5.2, 5.2], "RPBE": [-0.37, 0.0, 5.3, 5.2, 5.2]}, {"step": "NH3* → NH2* + H*", "times": "2", "rev-vdW-DF2": [0.78, 1.06, 2.4, 4.1, 5.2], "r²SCAN+rVV10": [0.55, 1.03, 2.7, 4.3, 5.4], "optB88-vdW": [0.64, 1.08, 2.1, 3.8, 5.0], "RPBE": [0.67, 1.1, 1.9, 3.7, 4.9], "bonds_at_the_saddle": "N–H 1.51 Å", "log10_prefactor": 13.3}, {"step": "TiCl4* + NH2* → Ti(NH2)Cl4*", "rev-vdW-DF2": [0.01, 1.1, 0.3, 2.4, 3.8], "r²SCAN+rVV10": [0.01, 1.21, -0.8, 1.5, 3.1], "optB88-vdW": [0.03, 1.12, 0.1, 2.2, 3.7], "RPBE": [0.0, 1.12, 0.2, 2.3, 3.7], "bonds_at_the_saddle": "Ti–N 2.95 Å", "log10_prefactor": 12.1}, {"step": "Ti(NH2)Cl4* → Ti(NH2)Cl3* + Cl*", "rev-vdW-DF2": [-0.72, 0.71, 5.4, 6.7, 7.6], "r²SCAN+rVV10": [-0.79, 0.77, 4.8, 6.2, 7.2], "optB88-vdW": [-0.75, 0.7, 5.5, 6.8, 7.7], "RPBE": [-0.72, 0.69, 5.6, 6.9, 7.8], "bonds_at_the_saddle": "Ti–Cl 3.47 Å", "log10_prefactor": 12.9}, {"step": "Ti(NH2)Cl3* → Ti(NH)Cl3* + H*", "rev-vdW-DF2": [0.87, 1.38, -0.3, 2.0, 3.6], "r²SCAN+rVV10": [0.72, 1.43, -0.8, 1.6, 3.3], "optB88-vdW": [0.77, 1.44, -1.0, 1.4, 3.1], "RPBE": [0.81, 1.47, -1.3, 1.2, 2.9], "bonds_at_the_saddle": "N–H 1.41 Å", "log10_prefactor": 14.1}, {"step": "Ti(NH)Cl3* → Ti(NH)Cl2* + Cl*", "rev-vdW-DF2": [0.61, 0.86, 4.0, 5.6, 6.7], "r²SCAN+rVV10": [0.65, 0.92, 3.3, 5.0, 6.2], "optB88-vdW": [0.59, 0.84, 4.2, 5.7, 6.8], "RPBE": [0.33, 0.77, 5.0, 6.4, 7.4], "bonds_at_the_saddle": "Ti–Cl 3.85 Å", "log10_prefactor": 13.1}, {"step": "Ti(NH)Cl2* → TiNCl2* + H*", "rev-vdW-DF2": [0.73, 1.2, 0.5, 2.5, 4.0], "r²SCAN+rVV10": [0.55, 1.22, 0.2, 2.3, 3.8], "optB88-vdW": [0.62, 1.27, -0.2, 1.9, 3.5], "RPBE": [0.68, 1.3, -0.6, 1.7, 3.2], "bonds_at_the_saddle": "N–H 1.36 Å", "log10_prefactor": 13.1}, {"step": "TiNCl2* → TiNCl* + Cl*", "rev-vdW-DF2": [1.22, 1.48, -2.8, -0.1, 1.9], "r²SCAN+rVV10": [1.09, 1.57, -3.8, -0.9, 1.1], "optB88-vdW": [1.17, 1.46, -2.6, 0.1, 2.0], "RPBE": [1.03, 1.44, -2.4, 0.3, 2.1], "bonds_at_the_saddle": "Ti–Cl 3.98 Å", "log10_prefactor": 12.9}, {"step": "TiNCl* → TiN* + Cl*", "rev-vdW-DF2": [1.05, 1.18, -0.2, 2.0, 3.5], "r²SCAN+rVV10": [1.22, 1.37, -2.2, 0.3, 2.1], "optB88-vdW": [1.04, 1.17, -0.1, 2.1, 3.6], "RPBE": [1.05, 1.24, -0.9, 1.4, 3.1], "bonds_at_the_saddle": "Ti–Cl 3.76 Å", "log10_prefactor": 12.4}, {"step": "TiN* → TiN(s), as at a kink, with no saddle by assumption", "reaction_energy_eV": {"rev-vdW-DF2": -4.02, "r²SCAN+rVV10": -4.18, "optB88-vdW": -3.94, "RPBE": -3.71}}, {"step": "2 NH2* → NH3* + NH*", "times": "1/2", "rev-vdW-DF2": [0.42, 0.42, 8.0, 8.9, 9.6], "r²SCAN+rVV10": [0.51, 0.51, 7.0, 8.1, 8.9], "optB88-vdW": [0.43, 0.43, 7.8, 8.8, 9.5], "RPBE": [0.42, 0.46, 7.8, 8.5, 9.0], "bonds_at_the_saddle": "N–H 1.29 Å, N–H 1.34 Å", "log10_prefactor": 12.6}, {"step": "2 NH* → NHNH*", "times": "1/4", "rev-vdW-DF2": [-0.05, 1.56, -3.5, -0.6, 1.4], "r²SCAN+rVV10": [0.27, 1.83, -6.4, -3.0, -0.6], "optB88-vdW": [0.16, 1.64, -4.3, -1.3, 0.8], "RPBE": [0.38, 1.87, -6.8, -3.3, -0.9], "bonds_at_the_saddle": "N–N 2.02 Å", "log10_prefactor": 13.1}, {"step": "NHNH* → NHNH(g)", "times": "1/4", "rev-vdW-DF2": [2.04, 2.04, -3.9, -0.3, 2.2], "r²SCAN+rVV10": [2.3, 2.3, -6.8, -2.6, 0.2], "optB88-vdW": [2.12, 2.12, -4.8, -1.0, 1.6], "RPBE": [1.32, 1.32, 3.8, 6.1, 7.6], "log10_prefactor": 17.6}, {"step": "Cl* + H* → HCl(g)", "times": "4", "note": "No minimum was found for HCl*, whose pieces stand for it.", "rev-vdW-DF2": [1.44, 1.44, -0.1, 2.5, 4.3], "r²SCAN+rVV10": [1.84, 1.84, -4.4, -1.0, 1.3], "optB88-vdW": [1.62, 1.62, -2.1, 0.9, 3.0], "RPBE": [1.11, 1.11, 3.4, 5.4, 6.8], "log10_prefactor": 15.2}]}]}, "competing_reactions": {"fastest_steps_of_each_reactant_and_ligand": {"TiCl4*": [{"step": "TiCl4* → TiCl3* + Cl*", "rev-vdW-DF2": [0.96, 1.23, 0.3, 2.6, 4.2], "r²SCAN+rVV10": [0.88, 1.3, -0.5, 1.9, 3.6], "optB88-vdW": [0.92, 1.2, 0.5, 2.8, 4.3], "RPBE": [0.67, 1.13, 1.3, 3.4, 4.9], "bonds_at_the_saddle": "Ti–Cl 3.87 Å", "log10_prefactor": 13.4}, {"step": "TiCl4* + H* → TiCl3* + Cl* + H*", "note": "Its top is the highest of several saddles. No minimum was found for HCl*, whose pieces stand for it.", "rev-vdW-DF2": [0.96, 2.03, -8.0, -4.2, -1.5], "r²SCAN+rVV10": [0.88, 2.29, -10.8, -6.4, -3.4], "optB88-vdW": [0.92, 2.12, -9.0, -5.0, -2.2], "RPBE": [0.67, 1.82, -5.7, -2.3, 0.2], "bonds_at_the_saddle": "Ti–Cl 3.81 Å, Cl–H 1.33 Å", "log10_prefactor": 13.7}, {"step": "TiCl4* → TiCl4(g)", "rev-vdW-DF2": [3.84, 3.84, -21.9, -15.0, -10.1], "r²SCAN+rVV10": [4.39, 4.39, -27.7, -19.8, -14.2], "optB88-vdW": [4.0, 4.0, -23.6, -16.4, -11.3], "RPBE": [2.08, 2.08, -3.1, 0.5, 3.1], "log10_prefactor": 18.8}], "NH3*": [{"step": "NH3* + NH* → 2 NH2*", "rev-vdW-DF2": [-0.42, 0.0, 13.0, 13.1, 13.1], "r²SCAN+rVV10": [-0.51, 0.0, 13.0, 13.1, 13.1], "optB88-vdW": [-0.43, 0.0, 13.0, 13.1, 13.1], "RPBE": [-0.42, 0.04, 12.9, 12.7, 12.5], "bonds_at_the_saddle": "N–H 1.29 Å, N–H 1.34 Å", "log10_prefactor": 13.1}, {"step": "NH3* + N* → NH2* + NH*", "rev-vdW-DF2": [-0.68, 0.15, 11.6, 11.6, 11.6], "r²SCAN+rVV10": [-0.97, 0.11, 12.0, 12.0, 11.9], "optB88-vdW": [-0.91, 0.16, 11.4, 11.5, 11.5], "RPBE": [-1.06, 0.24, 10.6, 10.8, 11.0], "bonds_at_the_saddle": "N–H 1.23 Å, N–H 1.40 Å", "log10_prefactor": 12.9}, {"step": "NH3* → NH3(g)", "rev-vdW-DF2": [0.86, 0.86, 7.0, 8.4, 9.3], "r²SCAN+rVV10": [0.93, 0.93, 6.2, 7.7, 8.8], "optB88-vdW": [0.89, 0.89, 6.7, 8.1, 9.1], "RPBE": [0.37, 0.37, 12.2, 12.7, 13.0], "log10_prefactor": 15.9}, {"step": "NH3* → NH2* + H*", "values": "as above"}]}, "the_precursor_alone": {"about": "One dose and purge of the precursor on the clean face at 400 °C, in rev-vdW-DF2's simulation.", "gases_given_off_less_taken_up_per_nm2": {"TiCl4(g)": -2.4, "TiCl3(g)": 0.038}, "left_on_each_nm2": {"TiCl4*": 2.4}, "one_of_its_routes": "TiCl4(g) → TiCl4*", "steps": [{"step": "TiCl4(g) → TiCl4*", "values": "as above"}]}, "by_thermodynamics": {"about": "Each reactant's most favourable overall reaction by itself or with the film, whatever its rate, among the calculated solids and this network's gases, by rev-vdW-DF2's free energy at 300 °C.", "TiCl4": "none", "NH3": {"reaction": "NH3(g) → 3/2 H2(g) + 1/2 N2(g)", "electronic energy, and free energy at 200, 300 and 400 °C with each gas at 1 bar, in eV": {"rev-vdW-DF2": [0.84, -0.01, -0.12, -0.24], "r²SCAN+rVV10": [0.99, 0.14, 0.03, -0.09], "optB88-vdW": [0.77, -0.08, -0.19, -0.31], "RPBE": [0.8, -0.05, -0.16, -0.28]}, "agreement": "The functionals disagree on the sign at 300 °C, where they differ by up to 0.22 eV, or 176% of its mean size."}}, "decomposition_in_the_gas": {"method": "Single points in Gaussian bases in our DFT code, on PBE0-D3(BJ) structures, for the single steps that a search with the learned potential OrbMol-v2 found likeliest. Saddles have transition-state theory's rates, and bonds that break without one a ceiling, from rejoining at every collision. The rates are for 10 Pa of the vapour in 100 Pa of N2, and are forward ones alone, so less is lost where the products rejoin. Surfaces, chains and routes of several steps aren't counted, and can be far faster. Against 5 measured rates of silanes' and aluminium alkyls' eliminations at high pressure, the rates were off by a mean factor of 18.1 in ωB97M-V, 19.8 in PBE0-D3(BJ) and 86.0 in r²SCAN-D4. As free-energy barriers, in ωB97M-V, 8 differences between them of over 0.2 eV (0.68 on average) were 29% off, and 100% had the right sign. So ωB97M-V missed our pass mark (tenfold, with differences under 50% off and 85% right in sign). No transition metal's rate was checked, nor the slowing at low pressure. These rates aren't in the simulation.", "TiCl4": {"fastest_at_400_°C": "TiCl4 → TiCl3 + Cl", "log10 of a ceiling on the calculated channels' forward rate per second at 200, 300 and 400 °C": {"ωB97M-V": [-22.1, -15.8, -11.4], "PBE0-D3(BJ)": [-23.9, -17.2, -12.6], "r²SCAN-D4": [-27.6, -20.2, -15.1], "ωB97M(2)": [-24.8, -17.9, -13.2], "CCSD(T)": [-24.4, -17.6, -13.0]}}, "NH3": {"fastest_at_400_°C": "NH3 → NH2 + H", "log10 of a ceiling on the calculated channels' forward rate per second at 200, 300 and 400 °C": {"ωB97M-V": [-38.2, -29.6, -23.6], "PBE0-D3(BJ)": [-36.8, -28.6, -22.7], "r²SCAN-D4": [-36.3, -28.1, -22.3], "ωB97M(2)": [-38.4, -29.8, -23.8], "CCSD(T)": [-37.9, -29.4, -23.5]}}}}, "simulated_growth": {"about": "Simulated every 25 °C. Growth is the metal's atoms a nm² in the last cycle, and counts from 0.15. It's unlimited, as in chemical vapour deposition, if it's over 30 or if a dose of the precursor by itself still deposits over a quarter as much after 200 to 1,900 s of it, on the shared steps, which lack any traps or routes that this cycle's add. That deposit may then still be changing, by tenfold or more. What one reactant deposits otherwise is named at about that share, and etching is a net loss of the metal. Such rates assume an endless supply of gas. Self-limited growth needn't be saturated, since the cycle may clear the residues that stop a reactant by itself. A window is where growth is self-limited, the metal's share of the deposit is within 9 at.% of the film's, the precursor doesn't go on depositing with its residues, and no foreign solid is named. One is named only if it's favoured at the end of every dose (in unlimited growth, of the precursor's), among the elements and the incomplete set of compounds, nearly all binary, that were calculated. The face also has to hold over one atom a nm² of each of its foreign elements, even if only in whole ligands, so a solid may be favoured within a window too. Of several, the one that gains most for each of its atoms is named, though another may be more stable. All four functionals put every checked deposition from a halide, a carbonyl or RuO4 too far uphill, by about half of its enthalpy's mean size, so a lack of growth, or etching, may be false even where they agree.", "doubt": "On a nitride the model has only some of the states through which a real cycle may run, and the metal has to lose its halogens and organic ligands before it joins the film. That can decide the outcome, so a lack of growth may be false. Whether the film grows up to 400 °C in rev-vdW-DF2 is reversed if a metal atom can join or leave the film with one halogen, as at a kink.", "rev-vdW-DF2": {"outcomes": {"50 to 450 °C": "no growth of TiN", "475 to 600 °C": "self-limited growth", "625 to 650 °C": "no growth of TiN"}, "°C": [100, 150, 200, 250, 300, 350, 400], "Ti in a cycle": [0, 0, 0, 0, 0, 0, 0], "N in a cycle": [0, 0, 0, 0, 0, 0, 0], "Ti from the precursor alone": [0, 0, 0, 0, 0, 0, 0], "at_400_°C_where_the_cycles_give_no_growth": {"left_on_each_nm2": {"TiNCl3*": 1.7, "Ti(NH)Cl3*": 0.5, "TiNCl2*": 0.34, "Cl*": 0.054}, "most_limiting_step": "TiNCl* → TiN* + Cl*, in the dose and purge of NH3. Its barrier on the bare face is 1.18 eV. Made ten times faster both ways, it raises the growth a few cycles later from 0.0003 to 0.0029, the most of 28 tried that pile up no residue. Over the last 20 of 200 more cycles the mean growth is 0.0029 with that haste, and 0.0003 without."}}, "r²SCAN+rVV10": {"outcomes": {"50 to 525 °C": "no growth of TiN", "550 to 600 °C": "self-limited growth", "625 to 650 °C": "no growth of TiN"}, "°C": [100, 150, 200, 250, 300, 350, 400], "Ti in a cycle": [0, 0, 0, 0, 0, 0, 0], "N in a cycle": [0, 0, 0, 0, 0, 0, 0], "Ti from the precursor alone": [0, 0, 0, 0, 0, 0, 0], "at_400_°C_where_the_cycles_give_no_growth": {"left_on_each_nm2": {"TiNCl3*": 2.4, "TiNCl2*": 0.12}, "most_limiting_step": "TiNCl* → TiN* + Cl*, in the dose and purge of NH3. Its barrier on the bare face is 1.37 eV. Made ten times faster both ways, it raises the growth a few cycles later from 2.2e-05 to 0.00022, the most of 23 tried that pile up no residue. Over the last 20 of 200 more cycles the mean growth is 0.00022 with that haste, and 2.2e-05 without."}}, "optB88-vdW": {"outcomes": {"50 to 475 °C": "no growth of TiN", "500 to 600 °C": "self-limited growth", "625 to 650 °C": "no growth of TiN"}, "°C": [100, 150, 200, 250, 300, 350, 400], "Ti in a cycle": [0, 0, 0, 0, 0, 0, 0], "N in a cycle": [0, 0, 0, 0, 0, 0, 0], "Ti from the precursor alone": [0, 0, 0, 0, 0, 0, 0], "at_400_°C_where_the_cycles_give_no_growth": {"left_on_each_nm2": {"TiNCl3*": 2.1, "TiNCl2*": 0.25, "Ti(NH)Cl3*": 0.14, "Cl*": 0.058}, "most_limiting_step": "TiNCl* → TiN* + Cl*, in the dose and purge of NH3. Its barrier on the bare face is 1.17 eV. Made ten times faster both ways, it raises the growth a few cycles later from 0.00046 to 0.0043, the most of 21 tried that pile up no residue. Over the last 20 of 200 more cycles the mean growth is 0.0043 with that haste, and 0.00046 without."}}, "RPBE": {"outcomes": {"50 to 650 °C": "no growth of TiN"}, "°C": [100, 150, 200, 250, 300, 350, 400], "Ti in a cycle": [0, 0, 0, 0, 0, 0, 0], "N in a cycle": [0, 0, 0, 0, 0, 0, 0], "Ti from the precursor alone": [0, 0, 0, 0, 0, 0, 0], "at_400_°C_where_the_cycles_give_no_growth": {"left_on_each_nm2": {"Cl*": 2.3, "TiNCl3*": 0.42, "NH*": 0.13}, "most_limiting_step": "The face is still slowly filling with Cl, of which the doses remove less than they bring."}}, "rev-vdW-DF2, if every adsorbate crowds every other": {"50 to 475 °C": "no growth of TiN", "500 to 600 °C": "self-limited growth", "625 to 650 °C": "no growth of TiN"}, "rev-vdW-DF2, if a metal atom can join or leave the film with one halogen, as at a kink": {"50 to 300 °C": "no growth of TiN", "325 to 600 °C": "self-limited growth", "625 to 650 °C": "no growth of TiN"}}, "one_simulated_cycle": {"about": "Cycle 9 of rev-vdW-DF2's simulation at 475 °C, on each nm². Only the largest amounts are given.", "doses": [{"dose": "TiCl4", "gases_given_off_less_taken_up": {"TiCl4(g)": -1.3, "TiCl3(g)": 1.1, "HCl(g)": 0.059}, "left_after_its_purge": {"TiNCl3*": 2.2, "TiCl4*": 0.25, "Cl*": 0.18}, "change_in_solids": {}}, {"dose": "NH3", "gases_given_off_less_taken_up": {"HCl(g)": 1.9, "NH3(g)": -0.86, "N2(g)": 0.16, "NHNH(g)": 0.15, "H2(g)": 0.13}, "left_after_its_purge": {"TiNCl3*": 1.2, "TiNCl2*": 0.94, "Cl*": 0.065, "Ti(NH)Cl3*": 0.058}, "change_in_solids": {"TiN(s)": 0.23}}]}, "simulated_window_up_to_400_°C": {"rev-vdW-DF2": "none", "r²SCAN+rVV10": "none", "optB88-vdW": "none", "RPBE": "none", "agreement": "No functional has one.", "rev-vdW-DF2, if every adsorbate crowds every other": "none", "rev-vdW-DF2, if the steps whose tops weren't found have no barrier": "none", "rev-vdW-DF2, if a metal atom can join or leave the film with one halogen, as at a kink": "325 to 400 °C"}}